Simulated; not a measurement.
{"material": "amorphous Ta₄₀Ba₃₁Ti₁₇Ge₁₂ oxide", "nominal_atomic_percent": {"Ba": 10.73, "Ge": 4.15, "O": 65.4, "Ta": 13.84, "Ti": 5.88}, "how_its_cells_were_made": "The learned potential PET-MAD-S 1.6 cooled 6 melts of about 101 atoms (starting temperature 4200 to 4400 K) at 92 to 97 K/ps, with its pressure corrected to DFT's, to 45% of their starting temperature, and then to 300 K in a few ps. VASP, in r²SCAN+rVV10 without spin, then relaxed each glass's atoms and volume at 0 K. Springs kept the hot anions from pairing. So fast a quench leaves more disorder than a real glass has, and the composition may really crystallise or unmix.", "cells": 6, "density": {"method": "The volume that VASP's r²SCAN+rVV10 gave after the learned potential's quench.", "known_error": "It was 4% from the measured density (root mean square) in 45 oxide glasses and dense films.", "g_per_cm3": 6.15}, "thermal_conductivity": {"method": "Calculated by the harmonic theory of Allen and Feldman, in r²SCAN+rVV10 without spin, by our plane-wave PAW DFT code. That relaxed each cell's atoms again at its volume, to 0.003 eV/Å, and found its force constants by perturbation theory, at 500 eV and Γ. They were interpolated to 4×4×4 wavevectors, with the long-ranged forces of the Born charges. A mode's diffusivity sums its couplings to the others by the heat flux, and we gave that sum's delta function a Gaussian's standard deviation of 0.96 to 1 meV, which is four spacings of the lower half of the modes. The modes have Bose–Einstein statistics, and the structure is frozen at every temperature. Anharmonicity, the long free paths of sound waves, any electrons' heat and a film's interfaces are left out.", "known_error": "It usually reads low, and it failed its check on films. For about 55 bulk oxide glasses at room temperature, it gave a median 0.8 of the measured value, and 0.65 to 1.1 for eight in ten. About a quarter of those were measured as diffusivities, which we multiplied by our own heat capacities. For 19 oxide and nitride films the median was 0.8 too, but that range was 0.5 to 1.6, and it predicted the changes between one laboratory's films no better than assuming none. In–Zn and In–Ga–Zn oxides read 0.45 to 0.75, and no oxide of Hf or Zr could be checked. Other temperatures are nearly unchecked, and the cold values can be much lower still, as Si₃N₄'s was at 100 K.", "numerical_tests": "In tests on three to fourteen oxide cells each, other k-points, a higher cutoff or HSE06 moved the value at 300 K by under 2%. Twice the atoms moved Al₂O₃'s by 2%, and SiO₂'s by −1 ± 8%. VASP's force constants, with our own sum, agreed within 3% in two cells.", "cautions": ["Some of these results are doubtful; see the notes after them."], "at_300_k_w_per_m_k": 0.557, "its_standard_error_over_the_cells": 0.007, "by_cell_at_300_k_w_per_m_k": {"1": 0.58, "2": 0.549, "3": 0.54, "4": 0.543, "5": 0.561, "6": 0.571}, "thermal_diffusivity_at_300_k_mm2_per_s": 0.268, "by_temperature_w_per_m_k": {"100 K": 0.317, "150 K": 0.408, "200 K": 0.474, "250 K": 0.522, "300 K": 0.557, "400 K": 0.603, "500 K": 0.63, "600 K": 0.646}, "notes_on_the_results": {"cautions": ["In cell 3, some interpolated modes away from Γ are imaginary, and are left out."]}}, "minimum_thermal_conductivity": {"method": "Cahill and Pohl's formula, for comparison, with the speeds of sound from Voigt's averages of VASP's r²SCAN+rVV10 elastic constants. For those a learned potential proposed how the ions follow a strain.", "known_error": "For about 75 oxides and nitrides, the value at 300 K was a median 1.0 times the measured one, and 0.7 to 1.6 for eight in ten. Such cells' Young's moduli average about a fifth under the measured ones, so the speeds are probably a tenth low.", "longitudinal_and_transverse_speeds_km_per_s": [3.84, 1.99], "at_300_k_w_per_m_k": 0.67, "at_high_temperature_w_per_m_k": 0.71}, "thermodynamics": {"method": "Our harmonic sums over the same r²SCAN+rVV10 modes of our DFT code, at constant volume.", "known_error": "They weren't checked against measurements. They leave out anharmonicity, expansion, the glass transition and the configurational entropy.", "heat_capacity_j_per_g_k": {"100 K": 0.161, "150 K": 0.225, "200 K": 0.274, "250 K": 0.31, "300 K": 0.338, "400 K": 0.374, "500 K": 0.396, "600 K": 0.409}, "vibrational_entropy_at_300_k_j_per_k_and_mole_of_atoms": 22.6, "zero_point_energy_mev_per_atom": 66.7}, "vibrations": {"method": "Our sums over the same harmonic r²SCAN+rVV10 modes and Allen–Feldman diffusivities of our DFT code, with the cells pooled. A participation ratio is 1 where all atoms share a mode's energy equally.", "known_error": "They weren't checked against measurements. In four cells of various glasses, VASP's wavenumbers agreed within about 5 cm⁻¹ (root mean square). So small a cell describes the lowest band poorly, and overstates a localised mode's participation ratio.", "columns": ["per cent of the modes", "their mean diffusivity in mm²/s", "per cent of the conductivity at 300 K", "their mean participation ratio at Γ", "per cent of the infrared intensity at Γ, by the Born charges of every cell"], "by_wavenumber_per_cm": {"0 to 50": [4.2, 0.554, 11.3, 0.16, 0.3], "50 to 100": [11.0, 0.377, 20.1, 0.22, 1.1], "100 to 150": [10.0, 0.286, 13.6, 0.3, 2.4], "150 to 200": [8.6, 0.228, 9.1, 0.38, 2.9], "200 to 250": [8.3, 0.233, 8.6, 0.37, 5.2], "250 to 300": [7.5, 0.238, 7.6, 0.35, 6.9], "300 to 350": [7.0, 0.249, 7.1, 0.33, 7.9], "350 to 400": [6.2, 0.227, 5.4, 0.29, 6.6], "400 to 450": [5.1, 0.183, 3.3, 0.24, 5.4], "450 to 500": [4.7, 0.163, 2.5, 0.19, 6.8], "500 to 550": [4.0, 0.178, 2.1, 0.16, 8.8], "550 to 600": [3.2, 0.177, 1.5, 0.15, 7.7], "600 to 650": [3.2, 0.217, 1.7, 0.15, 7.9], "650 to 700": [3.5, 0.24, 1.8, 0.18, 11.0], "700 to 750": [3.2, 0.249, 1.6, 0.18, 8.6], "750 to 800": [2.9, 0.249, 1.2, 0.16, 4.8], "800 to 850": [3.0, 0.188, 0.9, 0.16, 2.6], "850 to 900": [2.9, 0.123, 0.5, 0.11, 2.3], "900 to 950": [1.2, 0.069, 0.1, 0.08, 0.7], "950 to 1000": [0.3, 0.047, 0.0, 0.04, 0.3]}}, "dielectric_response": {"method": "Perturbation theory in r²SCAN+rVV10 by our DFT code, on a shifted 2×2×2 mesh, with the ions' part from the harmonic modes at Γ. One soft mode can dominate that part in a cell, so these are medians over every cell.", "known_error": "These weren't themselves checked against measurements. In 356 oxide cells both constants were a median 2% above those of a method in VASP, whose static constant erred by about 25% against measured oxides. That one was 1.6 to 1.8 times too high for five of nine films with much La or Zr, and only 0.4 to 0.6 of the four highest measured constants, those of Nb₂O₅, SrTa₂O₆, LaLuO₃ and a bismuth borate.", "electronic_dielectric_constant": 3.77, "static_dielectric_constant": 16.7, "mean_born_charges_e": {"Ba": 2.86, "Ge": 3.61, "O": -2.24, "Ta": 5.45, "Ti": 4.36}}, "run_times": ["r²SCAN+rVV10 relaxation, perturbation theory with a field and Allen–Feldman sums in our DFT code, 6 runs (99 to 104 atoms): 608 to 824 s each on 16 vCPUs (AMD EPYC)."]}